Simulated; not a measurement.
{"formula": "MnP2O7", "space_group": "P-1", "property": "electric field gradients and quadrupole couplings", "method": {"name": "r²SCAN+U (U = 1.7 eV on Mn)", "program": "dft", "known_error": "In our tests on 74 crystals, none a known magnet or with a U, 83 quadrupole couplings lay typically 10% from the measured ones, but small ones can be far off, and in four salts with nearly degenerate d orbitals Fe's Mössbauer splittings were mostly 1.6 to 3 times too large."}, "notes": ["The gradients are for atoms at rest. Vzz is the tensor's principal value of largest size. A coupling is the size of eQVzz/h, for the isotope's tabulated quadrupole moment Q (Stone, IAEA, INDC(NDS)-0833, 2021). A site's number counts its element's sites in the structure's order.", "The gradients are those of the magnetic state, whose order, uneven filling of the orbitals or slight distortion can give a site a gradient or an asymmetry that the structure's symmetry forbids. Where it makes a site's atoms differ, the largest is given. An NQR line leaves out the hyperfine field of that order, which would split it.", "The remaining notes are on the crystal's structure and ground state.", "In our tests on oxides, the gap in r²SCAN with a U missed measured ones by 0.5 eV on average, and was about as often too wide as too narrow.", "r²SCAN+U can choose the wrong magnetic order, or give one to a crystal that really has none."], "values": {"sites": {"Mn1": {"Vzz_1e21_V_per_m2": 1.02, "asymmetry": 0.34, "Vzz_axis": "towards a neighbouring O", "isotope": "55Mn", "quadrupole_coupling_size_MHz": 8.12, "highest_NQR_line_MHz": 2.38}, "Mn2": {"Vzz_1e21_V_per_m2": 0.6, "asymmetry": 0.56, "Vzz_axis": "at 82° to its shortest bond (to O)", "isotope": "55Mn", "quadrupole_coupling_size_MHz": 4.8, "highest_NQR_line_MHz": 1.37}, "P1": {"Vzz_1e21_V_per_m2": 4.48, "asymmetry": 0.17}, "P2": {"Vzz_1e21_V_per_m2": 5.13, "asymmetry": 0.16}, "O1": {"Vzz_1e21_V_per_m2": 11.8, "asymmetry": 0.23, "isotope": "17O", "quadrupole_coupling_size_MHz": 7.3, "highest_NQR_line_MHz": 2.17}, "O2": {"Vzz_1e21_V_per_m2": 11.0, "asymmetry": 0.54, "isotope": "17O", "quadrupole_coupling_size_MHz": 6.8, "highest_NQR_line_MHz": 1.94}, "O3": {"Vzz_1e21_V_per_m2": 13.1, "asymmetry": 0.49, "isotope": "17O", "quadrupole_coupling_size_MHz": 8.13, "highest_NQR_line_MHz": 2.34}, "O4": {"Vzz_1e21_V_per_m2": 11.3, "asymmetry": 0.47, "isotope": "17O", "quadrupole_coupling_size_MHz": 6.99, "highest_NQR_line_MHz": 2.02}, "O5": {"Vzz_1e21_V_per_m2": 11.3, "asymmetry": 0.36, "isotope": "17O", "quadrupole_coupling_size_MHz": 6.99, "highest_NQR_line_MHz": 2.05}, "O6": {"Vzz_1e21_V_per_m2": 11.4, "asymmetry": 0.43, "isotope": "17O", "quadrupole_coupling_size_MHz": 7.08, "highest_NQR_line_MHz": 2.05}, "O7": {"Vzz_1e21_V_per_m2": 10.8, "asymmetry": 0.55, "isotope": "17O", "quadrupole_coupling_size_MHz": 6.7, "highest_NQR_line_MHz": 1.91}}}, "structure": {"cell": {"a": 4.684, "b": 6.744, "c": 7.778, "alpha": 91.31, "beta": 92.82, "gamma": 105.45}, "sites": [["Mn", "1a", 0, 0, 0], ["Mn", "1h", 0.5, 0.5, 0.5], ["P", "2i", 0.0229, 0.6378, 0.2616], ["P", "2i", 0.3886, 0.7544, 0.8109], ["O", "2i", 0.1231, 0.8289, 0.1579], ["O", "2i", 0.1452, 0.3331, 0.5816], ["O", "2i", 0.1929, 0.534, 0.864], ["O", "2i", 0.2045, 0.9081, 0.8236], ["O", "2i", 0.2954, 0.5626, 0.3047], ["O", "2i", 0.3448, 0.2093, 0.0618], ["O", "2i", 0.4548, 0.7344, 0.622]], "relaxed_in": "r²SCAN+U (U = 1.7 eV on Mn)", "starting_structure": "a calculated one from the Materials Project"}, "ground_state": {"method": "r²SCAN+U", "program": "dft", "energy_above_hull_meV_per_atom": 0, "magnetic_order": "antiferromagnetic"}, "notes_on_the_results": {"notes": ["By Löwdin's projections, Mn1's d orbitals hold 4.85 electrons, and dxy + dx²−y² − (dxz + dyz)/2 − dz² is +0.03, with z along the axis of Vzz; Mn2's d orbitals hold 4.86 electrons, and dxy + dx²−y² − (dxz + dyz)/2 − dz² is −0.01, with z along the axis of Vzz. These counts move charge from anions to cations, so they compare only between sites with like neighbours, and to about 0.03 electron. A positive imbalance makes Vzz more positive, but uneven p orbitals, which aren't counted, often outweigh it."]}, "run_times": {"this_property": ["r²SCAN+U single point with electric field gradients (40 atoms, 96 k-points, spin-polarised): 82 s on 16 vCPUs (AMD EPYC).", "r²SCAN+U single point (40 atoms, 96 k-points, spin-polarised): 91 s on 16 vCPUs (AMD EPYC).", "Together these used 46 vCPU-minutes."]}}